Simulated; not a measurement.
{"material": "P6₃/mmc Cd(0001) on Fm-3m TiN(100)", "family": "joints between two conductors", "design": {"substrate": "TiN", "film": "Cd", "fit": 1}, "method": "One abrupt interface between two stoichiometric slabs in vacuum, at 0 K, with the film strained to the substrate. Indices are on the axes of each space group's standard setting. Each crystal was relaxed beforehand in r²SCAN+rVV10 in VASP. The learned potential PET-MAD ranked its faces and endings, and with D3 chose the arrangement, and but for magnetic metals and some other magnets set the film's thinning and inner displacements and each slab's far face, which DFT holds as they are. r²SCAN+rVV10 in our DFT code (PAW, 480 eV, dipole correction) relaxed up to 6 Å on each side of the interface, and the same atoms of each slab alone, for up to three pairs of endings. The values are those of the pair with the highest work of separation less the cost of its two cuts, which is the potential's less what the bare slabs gain in DFT.", "check_against_measurements": {"summary": "The works were compared with published values for 30 pairs. The 6 pairs of solid elements, whose values rest on estimated surface energies, were 0.27 J/m² off (root mean square), but the 24 of a metal on a carbide, nitride or boride, mostly measured as liquid drops and then raised by 28% (the median by which the solid metals' calculated surface energies exceed their liquids' measured surface tensions), were 1.3 J/m² too high on average, and their differences hardly beat predicting none (1.15 against 1.26 J/m²). The work functions of 41 faces, nearly all of elements, were 0.31 eV off, and 0.11 eV too low on average. Works between other compounds, and the distance, are unchecked. About a fifth of the library was added after this comparison: most of its magnets, ordered alloys and semimetals, every crystal of over 24 atoms, and those with Pr, Nd or a noble gas.", "properties": {"work of separation": {"bar": "missed, with an error in a change of 1.18 J/m², against a bar of 0.45 and 1.44 for predicting no change", "least_change_taken_as_resolved": "1.45 J/m²"}, "contact potential": {"bar": "missed, with an error in a change of 0.41 eV, against a bar of 0.30 and 0.82 for predicting no change", "least_change_taken_as_resolved": "0.45 eV"}}}, "warnings": ["Nothing tests how far the two crystals would react in time, or whether this interface could be grown. Other faces, endings or oxygen contents can give very different values."], "substrate": {"formula": "TiN", "space_group": "Fm-3m", "lattice_lengths_A": [4.233, 4.233, 4.233], "face": "(100)", "cells_in_the_ending": 1, "outer_planes_before_relaxing": "TiN, TiN at 2.1 Å", "on_the_relaxed_bare_face": "each element's outermost atom lies at a depth of 0.0 Å for N and 0.2 Å for Ti", "bare_work_function_eV": 2.85}, "film": {"formula": "Cd", "space_group": "P6_3/mmc", "lattice_lengths_A": [2.981, 2.981, 5.549], "face": "(0001)", "cells_in_the_ending": 1, "outer_planes_before_relaxing": "Cd, Cd at 2.8 Å", "note": "The lattice lengths are the unstrained crystal's, and the bare levels the strained film's.", "bare_work_function_eV": 3.9}, "fit": "6 cells of Cd(0001) on 5 of TiN(100), with [11-20] along [011], in 44.8 Å² and 90 atoms; the film is strained by +0.4% and −3.4% in the plane and +3.5% along its normal", "values": {"work_of_separation_J_per_m2": 0.91, "shortest_distance_across_A": 2.69, "contact_potential_eV": 1.05}, "standard_errors": {}, "definitions": {"work_of_separation_J_per_m2": "The energy to part the interface into two relaxed slabs, with the film still strained.", "shortest_distance_across_A": "The shortest distance between an atom of the substrate and one of the film.", "contact_potential_eV": "The film's work function less the substrate's, on the bare faces that join."}, "search": ["the learned potential PET-MAD, with D3's dispersion, relaxed 32 placings, and has a work of separation of 0.94 J/m² for this one", "TiN ends, before relaxing and in one cell of its face, in TiN, TiN at 2.1 Å", "Cd ends, before relaxing and in one cell of its face, in Cd, Cd at 2.8 Å"], "other_endings": [], "bonding": "shortest distance across 2.69 Å (Cd–N, the film's atom first); contacts within 1.17 times their covalent radii and 0.7 Å of both atoms' shortest: Cd–Ti 22.3 per nm² at 3.29–3.38 Å", "structure": {"cell_A": [[2.993, 0.0, 0.0], [0.0, 14.965, 0.0], [0.0, 0.0, 38.4]], "symbols": "Ti N Ti N Ti N Ti N Ti N Ti N Ti N Ti N Ti N Ti N Ti N Ti N Ti N Ti N Ti N Ti N Ti N Ti N Ti N Ti N Ti N Ti N Ti N Ti N Ti N Ti N Ti N Ti N Ti N Ti N Cd Cd Cd Cd Cd Cd Cd Cd Cd Cd Cd Cd Cd Cd Cd Cd Cd Cd Cd Cd Cd Cd Cd Cd Cd Cd Cd Cd Cd Cd", "substrate_atoms": 60, "positions_from_the_learned_potential_A": [[1.5, 1.49, 6.94], [0.0, 14.96, 6.76], [2.99, 14.96, 8.94], [1.5, 1.49, 8.92], [1.49, 1.5, 11.02], [2.99, 14.96, 11.05], [2.99, 0.0, 13.17], [1.5, 1.5, 13.14], [1.5, 1.49, 15.26], [0.0, 0.0, 15.27], [2.99, 14.95, 17.3], [1.5, 1.49, 17.39], [1.5, 4.49, 6.94], [0.0, 2.99, 6.76], [2.99, 2.99, 8.94], [1.5, 4.49, 8.92], [1.49, 4.49, 11.02], [2.99, 2.99, 11.05], [2.99, 3.0, 13.18], [1.5, 4.49, 13.14], [1.49, 4.49, 15.27], [2.99, 2.99, 15.29], [0.0, 2.99, 17.3], [1.5, 4.49, 17.38], [1.5, 7.48, 6.94], [0.0, 5.99, 6.76], [2.99, 5.98, 8.94], [1.5, 7.48, 8.92], [1.49, 7.48, 11.02], [2.99, 5.98, 11.05], [2.99, 5.99, 13.18], [1.5, 7.48, 13.14], [1.49, 7.48, 15.27], [2.99, 5.99, 15.29], [2.99, 5.99, 17.31], [1.5, 7.49, 17.38], [1.5, 10.47, 6.94], [0.0, 8.98, 6.76], [2.99, 8.98, 8.94], [1.5, 10.47, 8.92], [1.49, 10.47, 11.02], [2.99, 8.98, 11.05], [2.99, 8.98, 13.18], [1.5, 10.47, 13.14], [1.49, 10.48, 15.26], [2.99, 8.98, 15.28], [2.99, 8.98, 17.3], [1.5, 10.48, 17.38], [1.5, 13.47, 6.94], [0.0, 11.97, 6.76], [2.99, 11.97, 8.94], [1.5, 13.47, 8.92], [1.49, 13.47, 11.02], [2.99, 11.97, 11.05], [2.99, 11.97, 13.17], [1.5, 13.47, 13.13], [1.49, 13.47, 15.25], [0.0, 11.97, 15.27], [0.0, 11.99, 17.3], [1.5, 13.47, 17.34], [1.49, 11.01, 31.64], [0.0, 10.11, 28.76], [1.5, 10.97, 25.94], [0.0, 10.15, 23.16], [1.49, 10.9, 19.97], [2.98, 8.51, 31.64], [1.5, 7.62, 28.76], [0.0, 8.48, 25.94], [1.5, 7.62, 23.16], [2.99, 8.48, 20.58], [1.49, 6.02, 31.64], [0.0, 5.12, 28.76], [1.5, 5.98, 25.94], [0.0, 5.12, 23.2], [1.49, 5.98, 20.27], [2.98, 3.53, 31.64], [1.5, 2.63, 28.76], [0.0, 3.49, 25.94], [1.5, 2.59, 23.2], [2.99, 3.48, 20.62], [1.49, 1.03, 31.64], [0.0, 0.13, 28.76], [1.5, 0.99, 25.94], [0.0, 0.13, 23.04], [1.49, 1.07, 19.98], [2.98, 13.5, 31.64], [1.5, 12.6, 28.76], [0.0, 13.46, 25.94], [1.5, 12.61, 22.98], [2.99, 13.46, 20.3]], "relaxed_positions_A": [[1.5, 1.49, 6.94], [0.0, 14.96, 6.76], [2.99, 14.96, 8.94], [1.5, 1.49, 8.92], [1.49, 1.5, 11.02], [2.99, 14.96, 11.05], [2.99, 0.0, 13.17], [1.49, 1.5, 13.13], [1.49, 1.49, 15.24], [-0.0, -0.0, 15.27], [2.99, 14.94, 17.28], [1.49, 1.49, 17.38], [1.5, 4.49, 6.94], [0.0, 2.99, 6.76], [2.99, 2.99, 8.94], [1.5, 4.49, 8.92], [1.49, 4.49, 11.02], [2.99, 2.99, 11.05], [2.99, 2.99, 13.18], [1.49, 4.49, 13.13], [1.49, 4.49, 15.25], [2.99, 2.99, 15.28], [-0.0, 3.0, 17.28], [1.49, 4.48, 17.37], [1.5, 7.48, 6.94], [0.0, 5.99, 6.76], [2.99, 5.98, 8.94], [1.5, 7.48, 8.92], [1.49, 7.48, 11.02], [2.99, 5.98, 11.05], [2.99, 5.98, 13.17], [1.49, 7.48, 13.13], [1.49, 7.48, 15.25], [2.99, 5.99, 15.28], [2.99, 5.98, 17.3], [1.49, 7.49, 17.37], [1.5, 10.47, 6.94], [0.0, 8.98, 6.76], [2.99, 8.98, 8.94], [1.5, 10.47, 8.92], [1.49, 10.47, 11.02], [2.99, 8.98, 11.05], [2.99, 8.98, 13.18], [1.49, 10.47, 13.13], [1.49, 10.48, 15.24], [2.99, 8.98, 15.28], [2.99, 8.98, 17.28], [1.49, 10.48, 17.37], [1.5, 13.47, 6.94], [0.0, 11.97, 6.76], [2.99, 11.97, 8.94], [1.5, 13.47, 8.92], [1.49, 13.47, 11.02], [2.99, 11.97, 11.05], [2.99, 11.97, 13.17], [1.49, 13.47, 13.12], [1.49, 13.47, 15.24], [-0.0, 11.97, 15.27], [-0.0, 11.99, 17.28], [1.49, 13.47, 17.35], [1.49, 11.01, 31.58], [-0.0, 10.11, 28.7], [1.5, 10.97, 25.88], [0.0, 10.16, 23.13], [1.5, 10.92, 20.03], [2.98, 8.52, 31.58], [1.5, 7.62, 28.7], [0.0, 8.48, 25.88], [1.5, 7.63, 23.12], [2.99, 8.45, 20.53], [1.49, 6.02, 31.58], [-0.0, 5.12, 28.7], [1.5, 5.99, 25.88], [0.0, 5.13, 23.15], [1.5, 5.97, 20.29], [2.98, 3.53, 31.58], [1.5, 2.63, 28.7], [0.0, 3.49, 25.88], [1.5, 2.61, 23.14], [2.99, 3.48, 20.54], [1.49, 1.04, 31.58], [-0.0, 0.14, 28.7], [1.5, 1.0, 25.88], [0.0, 0.14, 23.09], [1.5, 1.03, 20.02], [2.98, 13.51, 31.58], [1.5, 12.61, 28.7], [0.0, 13.47, 25.88], [1.5, 12.63, 23.0], [2.99, 13.45, 20.31]], "largest_force_eV_per_A": 0.032}, "run_times": ["structure search with the learned potential PET-MAD and D3 (90 atoms): 83 s on 16 vCPUs (AMD EPYC).", "r²SCAN+rVV10 relaxation of a slab in our DFT code, 3 runs (30 to 90 atoms): 44 to 182 s each on 16 vCPUs (AMD EPYC).", "r²SCAN+rVV10 single point of a slab in our DFT code, 3 runs (30 to 90 atoms): 34 to 131 s each on 16 vCPUs (AMD EPYC)."]}